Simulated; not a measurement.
{"series": "Capture at the levels of O_C–O_C in diamond", "what_changes": "the charge", "about": "These values are gathered from the members' own records, and the series may have further members that aren't given here. A pair of members is compared in the methods that have both. The methods disagree on it if two put it in opposite orders, each by more than any stated margin, and it's otherwise too close to tell if one is within that margin. Signs are counted likewise. A percentage is null where the mean size is within the margin. Agreement between methods doesn't show that they're right.", "quantities": [{"quantity": "the level above the valence band, in eV", "methods_and_checks": ["DFT, in supercells of 120 to 224 sites, with the screened hybrid HSE06, r²SCAN with 1/ε∞ of exact exchange (DD-r²SCAN), the middle-range hybrid HISS and plain r²SCAN. Each has its own band edges and its own curves, along the line between the two charges' minima. A small v is a vacancy. HSE06's levels passed their lab check, missing 55 measured ones, mostly in Si, Ge and GaN, by 0.13 eV on average (10% of the gap), while HISS's and r²SCAN's failed it. HSE06's differences within a host missed by 0.14 eV, nearly their own mean size, its only three in oxides were about 0.4 eV too shallow, and no gate oxide or silicon nitride was checked."], "members": [{"member": "(+2/+1)", "note": "Its own record has further notes.", "HSE06": 1.58, "HISS": 1.85}, {"member": "(+1/0)", "note": "Its own record has further notes.", "HSE06": 2.17, "HISS": 2.45}, {"member": "(0/-1)", "note": "Its own record has further notes.", "HSE06": 4.18, "HISS": 4.74}, {"member": "(-1/-2)", "note": "Its own record has further notes. It's outside the gap in r²SCAN.", "HSE06": 4.92, "HISS": 5.43}]}, {"quantity": "the mean of the two charges' relaxation energies, in eV", "methods_and_checks": ["DFT, in supercells of 120 to 224 sites, with the screened hybrid HSE06, r²SCAN with 1/ε∞ of exact exchange (DD-r²SCAN), the middle-range hybrid HISS and plain r²SCAN. Each has its own band edges and its own curves, along the line between the two charges' minima. A small v is a vacancy. These missed their lab check: 20 in HSE06, mostly in GaN, were too large by 0.17 eV on average (53% of their mean), as an offset and not a factor, though changes within a host were good to 28%."], "members": [{"member": "(+2/+1)", "note": "Its own record has further notes.", "HSE06": 1.02, "HISS": 1.32}, {"member": "(+1/0)", "note": "Its own record has further notes.", "HSE06": 1.06, "HISS": 1.43}, {"member": "(0/-1)", "note": "Its own record has further notes. In HSE06, DD-r²SCAN, HISS and r²SCAN O_C–O_C(-1) changes its electronic state on the way to the conduction band, probably as its remaining hole hops to the carrier's atom.", "HSE06": 0.21, "HISS": 0.3}, {"member": "(-1/-2)", "note": "Its own record has further notes.", "HSE06": 0.19, "HISS": 0.28}]}]}